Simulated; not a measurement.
{"formula": "LiAgNpCl6", "space_group": "P-31c", "property": "magnetic ground state among collinear orders", "method": {"name": "r²SCAN+U (U = 1 eV on Np)", "program": "dft", "known_error": "Our tests don't give its error for the magnetic order of a compound of Np or Pu, and it can choose the wrong order, or give one to a crystal that really has none."}, "notes": ["The moments are spins alone, and a site's is that within a sphere whose radius is about 0.4 of its atom's shortest bond.", "The values with spin–orbit coupling rest on a further run, with no atom moved and the spins started along c. All the others leave it out. A small change in an actinide's spin doesn't show that the coupling matters little.", "The moments on neptunium are the spins alone, without the orbital moment, which opposes the spin and is usually as large or larger. The real moments on neptunium, and their order, may be quite different, or they may vanish.", "With spin–orbit coupling a gap in r²SCAN+U is usually too narrow, so it needn't be nearer the real one than the gap without."], "caution": "Some of these results are doubtful; see the notes after them.", "structure": {"cell": {"a": 6.576, "c": 12.093}, "sites": [["Li", "2c", "1/3", "2/3", 0.25], ["Ag", "2b", 0, 0, 0], ["Np", "2d", "2/3", "1/3", 0.25], ["Cl", "12i", 0.0044, 0.3489, 0.1287]], "relaxed_in": "r²SCAN+U (U = 1 eV on Np)", "starting_structure": "a calculated one from the Alexandria database"}, "values": {"magnetic_order": "ferromagnetic", "kind_of_order_is_decided_in_this_method": false, "net_moment_μB_per_formula_unit": 3.0, "magnetisation_T": 0.15, "site_moments_μB": {"Np": 2.89}, "with_spin_orbit": {"sizes_of_spin_moments_μB": {"Np": 2.74}, "net_spin_moment_μB_per_formula_unit": 2.87}, "without_it_on_the_same_k_points": {"sizes_of_spin_moments_μB": {"Np": 2.89}, "net_spin_moment_μB_per_formula_unit": 3.0}, "list_of_orders": [{"order": "spins opposed in 2/3 of the Np–Np pairs at 6.58 Å and 1/3 at 7.14 Å", "energy_meV_per_magnetic_atom": -0.1}, {"order": "spins opposed in 2/3 of the Np–Np pairs at 6.58 Å and 2/3 at 7.14 Å", "energy_meV_per_magnetic_atom": -0.1}, {"order": "spins opposed in 2/3 of the Np–Np pairs at 6.58 Å and half at 7.14 Å", "energy_meV_per_magnetic_atom": -0.1}, {"order": "parallel spins", "energy_meV_per_magnetic_atom": 0}]}, "ground_state": {"method": "r²SCAN+U", "program": "dft", "energy_above_hull_meV_per_atom": 0}, "notes_on_the_results": {"notes": ["By their coarse meshes of k-points, the list's energies can be several meV off.", "The lowest orders that were compared lie within 1 meV per magnetic atom of each other, so in this method the crystal would order only below about 10 K, if at all, unless other pairs of spins couple more strongly.", "The magnetic order is undecided, since the lowest states are too close to rank with confidence. One of them has opposed spins and no net moment, and the values are for another.", "No state is clearly lower than this one, of those found from seven collinear starts. The list's distances and energies, per Np, are from rougher runs with fewer k-points, on the structure relaxed from parallel spins. With the full k-points, and relaxed only where that promised a gain, the best other state lies 0.1 meV per Np lower. That is so slight that parallel spins are shown by convention. The list leaves out further states, from 0.0 up.", "The electrons with a U may settle in several states, and this is the lowest that a search found in this cell. A run that starts from free atoms' orbitals, with high parallel spins, ends instead in a metal. That lies 83 meV per atom above the lowest state that a search of the orbitals finds, with both on a starting guess that a learned potential had relaxed and DFT hadn't."]}}